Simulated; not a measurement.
{"series": "Nb in elemental metals, on the host's site", "what_changes": "the host", "about": "These values are gathered from the members' own records, and the series may have further members that aren't given here. A pair of members is compared in the methods that have both. The methods disagree on it if two put it in opposite orders, each by more than any stated margin, and it's otherwise too close to tell if one is within that margin. Signs are counted likewise. A percentage is null where the mean size is within the margin. Agreement between methods doesn't show that they're right.", "quantities": [{"quantity": "the solution energy from the guest's element, with the replaced atom going to its own pure element, in eV", "methods_and_checks": [{"for": ["V", "fcc Co", "Pd"], "about": "The other methods are single points. These solution energies haven't been checked against measurements."}, {"for": ["Zr", "Mo", "Hf", "β-W", "Re", "Os"], "about": "Calculated in the DFT code at 0 K, at r²SCAN's structures, which began from a learned potential's search. The other methods are single points. These solution energies haven't been checked against measurements."}], "members": [{"member": "V"}, {"member": "fcc Co"}, {"member": "Zr", "r²SCAN": 0.68, "PBEsol": 0.65, "RPBE": 0.63, "optB86b-vdW": 0.63}, {"member": "Mo", "r²SCAN": -0.4, "PBEsol": -0.37, "RPBE": -0.37, "optB86b-vdW": -0.37}, {"member": "Pd"}, {"member": "Hf", "r²SCAN": 0.59, "PBEsol": 0.59, "RPBE": 0.56, "optB86b-vdW": 0.57}, {"member": "β-W", "r²SCAN": -0.14, "PBEsol": -0.1, "RPBE": -0.13, "optB86b-vdW": -0.12}, {"member": "Re", "r²SCAN": 0.67, "PBEsol": 0.65, "RPBE": 0.61, "optB86b-vdW": 0.58}, {"member": "Os", "r²SCAN": -0.58, "PBEsol": -0.49, "RPBE": -0.53, "optB86b-vdW": -0.58}]}, {"quantity": "the migration barrier of the guest and a vacancy as a pair, along the easiest direction, in eV", "methods_and_checks": [{"for": ["V", "fcc Co", "Pd"], "about": "The other methods are single points. In metals, solutes' activation energies by vacancies were on average 6% off the measured ones, and their differences 74%. That misses our mark for the differences."}, {"for": ["Zr", "Mo", "Hf", "β-W", "Re", "Os"], "about": "Calculated in the DFT code at 0 K, at r²SCAN's structures, which began from a learned potential's search. The other methods are single points. In metals, solutes' activation energies by vacancies were on average 6% off the measured ones, and their differences 74%. That misses our mark for the differences."}], "members": [{"member": "V"}, {"member": "fcc Co"}, {"member": "Zr", "r²SCAN": 0.74, "PBEsol": 0.6, "RPBE": 0.67, "optB86b-vdW": 0.61}, {"member": "Mo", "r²SCAN": 1.36, "PBEsol": 1.26, "RPBE": 1.21, "optB86b-vdW": 1.21}, {"member": "Pd"}, {"member": "Hf", "r²SCAN": 0.83, "PBEsol": 0.74, "RPBE": 0.77, "optB86b-vdW": 0.74}, {"member": "β-W", "r²SCAN": 3.29, "PBEsol": 3.04, "RPBE": 3.05, "optB86b-vdW": 2.98}, {"member": "Re", "r²SCAN": 1.67, "PBEsol": 1.76, "RPBE": 1.6, "optB86b-vdW": 1.7}, {"member": "Os", "r²SCAN": 3.2, "PBEsol": 3.23, "RPBE": 2.96, "optB86b-vdW": 3.06}]}, {"quantity": "the activation energy with equilibrium vacancies, in eV", "methods_and_checks": [{"for": ["V", "fcc Co", "Pd"], "about": "The other methods are single points. In metals, solutes' activation energies by vacancies were on average 6% off the measured ones, and their differences 74%. That misses our mark for the differences."}, {"for": ["Zr", "Mo", "Hf", "β-W", "Re", "Os"], "about": "Calculated in the DFT code at 0 K, at r²SCAN's structures, which began from a learned potential's search. The other methods are single points. In metals, solutes' activation energies by vacancies were on average 6% off the measured ones, and their differences 74%. That misses our mark for the differences."}], "members": [{"member": "V"}, {"member": "fcc Co"}, {"member": "Zr", "r²SCAN": 2.94, "PBEsol": 2.71, "RPBE": 2.65, "optB86b-vdW": 2.71}, {"member": "Mo", "r²SCAN": 4.49, "PBEsol": 4.25, "RPBE": 4.01, "optB86b-vdW": 4.12}, {"member": "Pd"}, {"member": "Hf", "r²SCAN": 3.23, "PBEsol": 3.01, "RPBE": 2.91, "optB86b-vdW": 2.97}, {"member": "β-W", "r²SCAN": 6.88, "PBEsol": 6.66, "RPBE": 6.37, "optB86b-vdW": 6.47}, {"member": "Re", "r²SCAN": 4.56, "PBEsol": 4.91, "RPBE": 4.41, "optB86b-vdW": 4.73}, {"member": "Os", "r²SCAN": 6.27, "PBEsol": 6.53, "RPBE": 5.88, "optB86b-vdW": 6.22}]}, {"quantity": "the binding energy of the lowest pair of the guest and a vacancy, positive where they attract, in eV", "methods_and_checks": [{"for": ["V", "fcc Co", "Pd"], "about": "The other methods are single points. In metals, solutes' activation energies by vacancies were on average 6% off the measured ones, and their differences 74%. That misses our mark for the differences."}, {"for": ["Zr", "Mo", "Hf", "β-W", "Re", "Os"], "about": "Calculated in the DFT code at 0 K, at r²SCAN's structures, which began from a learned potential's search. The other methods are single points. In metals, solutes' activation energies by vacancies were on average 6% off the measured ones, and their differences 74%. That misses our mark for the differences."}], "members": [{"member": "V"}, {"member": "fcc Co"}, {"member": "Zr", "r²SCAN": 0.1, "PBEsol": 0.07, "RPBE": 0.07, "optB86b-vdW": 0.07}, {"member": "Mo", "r²SCAN": -0.02, "PBEsol": -0.01, "RPBE": -0.02, "optB86b-vdW": -0.01}, {"member": "Pd"}, {"member": "Hf", "r²SCAN": 0.13, "PBEsol": 0.09, "RPBE": 0.1, "optB86b-vdW": 0.09}, {"member": "β-W", "r²SCAN": 0.17, "PBEsol": 0.13, "RPBE": 0.15, "optB86b-vdW": 0.12}, {"member": "Re", "r²SCAN": 0.37, "PBEsol": 0.34, "RPBE": 0.32, "optB86b-vdW": 0.31}, {"member": "Os", "r²SCAN": 0.2, "PBEsol": 0.18, "RPBE": 0.16, "optB86b-vdW": 0.14}]}]}